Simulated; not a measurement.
{"subject": "InGaZnO₄ with Ti on 11.1% of the Zn sites (1.4×10²¹ cm⁻³)", "series": ["Dopants on 11.1% of the Zn sites of InGaZnO₄ (1.4×10²¹ cm⁻³)", "Ti on Zn in InGaZnO₄"], "host": {"name": "InGaZnO₄", "space_group": "R3m", "conventional_vectors_ang": {"a": [-1.655, 2.867, 0.0], "b": [3.311, 0.0, 0.0], "c": [0.0, 0.0, -25.765]}, "about": "Its lattice was relaxed beforehand in our DFT code, with r²SCAN. It's a crystal with its Ga and Zn in separate layers. Real IGZO has those mixed, and in transistors is mostly amorphous.", "conduction_edge_at": "Γ", "valence_edge_at": "0.33 of the way from Γ to Z"}, "cell": {"about": "One neutral dopant in a periodic cell with the undoped lattice, so the dopants form an ordered array, all of them substitutional, with no pairs, clusters or compensating defects. It doesn't show whether so much can be dissolved, or how much of it would be active in a real sample. In particular, one neutral dopant can't form a negative DX centre by taking another's electron.", "formula": "Zn8In9Ga9O36Ti", "nearest_dopants_apart_ang": 9.9, "vectors_ang": [[-4.966, 8.601, 0.0], [9.932, 0.0, 0.0], [4.966, -0.956, -8.588]]}, "structure": {"method": "r²SCAN in VASP 6.6.1 (our patched build), on a k-mesh of 3×3×3, through Γ, with our own optimiser. PBEsol first relaxed 6 starts with no symmetry in a cell of 63 atoms: the dopant on its site, with its neighbours moved out or in, with a bond broken in either of two ways, and shaken. r²SCAN then relaxed the lowest few there, each with the symmetry that it nearly had, and the best once more with no symmetry and a bond stretched. That search was repeated in a cell of 28 atoms, where free electrons cost more, and its best form, if new, was tried too. A form with less symmetry is taken only if it's lower by about 0.03 eV. In r²SCAN, a dopant whose valence differs from the replaced atom's began with a moment, and unless one is given lost it, or was lower without it. A hybrid's own relaxation, which wasn't run, might trap a carrier that this leaves free.", "known_error": "The search can miss a lower form for a dopant with two or more spare electrons. ", "site": "Zn site, beside 4 O", "point_group": "m", "dopant's_move_ang": 0.12, "bonds_ang": ["O 1.899", "O 1.942", "O 1.942", "O 1.984", "O 2.238"], "moment_bohr_magnetons": 0.81, "the_replaced_atom's_bonds_ang": ["O 1.969", "O 1.993", "O 1.993", "O 1.993"], "atoms_near_the_dopant_ang": ["Ti 0.000 0.000 0.000", "O 0.000 1.862 0.372", "O -1.610 -1.006 0.408", "O 1.610 -1.006 0.408", "O 0.000 -0.036 -1.984", "O 0.000 -0.029 2.238", "Ga 0.000 1.887 2.490", "Ga -1.666 -1.015 2.466", "Ga 1.666 -1.015 2.466", "Zn -1.697 2.856 -0.134", "Zn 1.697 2.856 -0.134", "Zn 3.334 -0.042 -0.095", "Zn -3.335 -0.042 -0.095", "Zn 1.658 -2.956 -0.130", "Zn -1.658 -2.956 -0.130", "In -1.662 -1.003 -3.122", "In 1.662 -1.003 -3.122", "In 0.000 1.875 -3.163", "O 3.307 1.865 0.450", "O -3.307 1.865 0.450", "O -1.647 2.818 -2.089", "O 1.647 2.818 -2.089", "O 3.297 -0.044 -2.056", "O -3.297 -0.044 -2.056", "O 0.000 -3.878 0.444", "O 1.656 -2.914 -2.092", "O -1.656 -2.914 -2.092", "O 1.640 2.810 2.378", "O -1.640 2.810 2.378", "O 3.299 -0.059 2.362", "O -3.299 -0.059 2.362", "O -1.658 -2.905 2.377", "O 1.658 -2.905 2.377"], "notes": ["This cell's shape keeps only a mirror of the crystal's symmetry."]}, "lattice_strain": {"method": "r²SCAN in VASP 6.6.1 (our patched build): the doped cell's stress, less the undoped cell's and corrected for the plane waves' cutoff and the forces left on its atoms, over the host's stiffness. This is the strain that would free the cell, to first order, averaged over the dopant's orientations. It includes the free carriers' own effect. The bands below are at the undoped lattice, and the gap's further change is the undoped host's under this strain, in r²SCAN.", "known_error": "Against measured lattices, for 17 dopants in Si, Ge, diamond, GaAs, GaSb and two oxides, the median error in the strain over the dopants' density was 0.25 Å³, or 9%, with every sign right, which passed our check. In those oxides, Nb's in SrTiO₃ was 1% too large, and Sn's in In₂O₃ 37% too small. It has no layered host. ", "mean_linear_strain_percent": 0.308, "by_axis_percent": {"across c": 0.329, "along c": 0.266}, "linear_strain_over_the_dopants'_density_ang3": 2.26, "gap's_further_change_eV": -0.035}, "bands": {"method": "Each method is a self-consistent run in VASP 6.6.1 (our patched build) on the structure above, with a Gaussian smearing of 0.08 eV and no spin–orbit coupling. Our own script unfolds its orbitals by projecting them on the host's Bloch states. A doped cell's band edge is where most of the weight of the host's edge state has gone, so the dopant's own states may lie in the gap beyond it. Where the dopant splits degenerate states, an edge or valley is the mean of those that fold onto one k-point of the cell. Changes are from the same cell with no dopant, and an edge's own shift is against the mean potential at the cores of the host's atoms beyond the dopant's neighbours. A share on an atom is that of the weight within all the atoms' spheres. Carriers count as free where over half of their orbital (or 35%, if that gives a whole number of them) lies on the host's few states nearest the edge, or nearly all on its nearest dozen, and the edge itself holds some. Two filled orbitals that share one such state evenly count as one. The plane waves reach 430 eV, with the PAW files Ga_d_GW, In_d_GW, O_GW, Ti_sv and Zn_GW. The undoped host's Fermi surface for that many carriers comes from fine k-meshes of its primitive cell, in the same method, at 0 K, and gives the rigid bands' values. The unfolded band's shift and slope at one pair of k-points then give the values with the dopant, and those with the same carriers in a uniform background in its place. Those points lie away from the array's Bragg planes, on HSE06's surface for the nearest of 0.5, 1, 2 or 3 carriers in the cell. An ordered array also slows an orbital just by mixing in the host's states that it folds nearby, as a random alloy wouldn't. So the slope is divided by that which the same mixture of up to 14 of the nearest would have in the rigid bands. The Fermi level and the edges keep the array's repulsion between those states, except among nearly level ones, whose mean is taken. The optical mass is ne²/ε₀ωp², with ωp unscreened, so a measured plasma edge lies lower by about √ε∞. It has no enhancement by phonons. None of these functionals has the carriers' dynamical screening, which narrows a real doped crystal's gap, and only the hybrid has part of their exchange. The absorption edge is the lowest vertical transition that the carriers don't block, whether or not it's allowed, with no excitons or band tails. The band that holds no carriers is taken to shift as its edge does. The array folds host states near the conduction edge onto each other, and the dopant's self-consistent potential mixes them. The scattering potential is the root-mean-square matrix element between those that first become nearly level, about 1.51 eV from the edge and 0.73 Å⁻¹ apart, times the cell's volume. Where a second band is nearly level at the same wavevector, the mean includes the element with it too, which may be zero by symmetry. In the Born approximation the rate of scattering between them goes as its square. It isn't a mobility, and says nothing of scattering between other states. It's left out where the dopant mixes them strongly with further levels. Levels are from the doped cell's valence edge, and their ranges are over the k-points that were run. The dopant's own are the states with over a quarter of their weight on it, within the energies that were looked at.", "known_error": "The masses missed our check against measured plasma energies: for 10 pairs of host and dopant, HSE06's median error was 32%, and the meta-GGAs' 19 to 34%. In HSE06, Mo in In₂O₃ got no mass, and counts as a miss. P in Ge was within 1%, Sn in In₂O₃ about 10% too light, C in GaAs 45% too heavy, and Nb in SrTiO₃ 65% too light. Two labs' masses for Al in ZnO themselves differ by a factor of 1.8. The rise of the absorption edge, or of the Fermi level over the valence edge, missed our check: for 10 donors in oxides and GaN, HSE06's was always above the measured one, by a median of 0.24 eV, or 82%, and the meta-GGAs' by 0.23 to 0.29 eV. It had the right order in 39 of the 41 pairs of one lab's samples that differ by over 0.05 eV. The gap's narrowing by carriers missed our check: for Si in β-Ga₂O₃ and Zn in GaAs, HSE06 gave only about 12% of that inferred from measurements, and the meta-GGAs about 5%. Which of a dopant's carriers are bound, and its own levels, weren't checked against measurements, and one dopant in a cell can't be a mixture of charge states. Mo on 6.25% of In₂O₃'s In sites has no free electrons here in HSE06, though measured Mo-doped films have 2 to 5×10²⁰ cm⁻³. In our tests on F in ZnO and Al in Si, a cutoff of 620 eV with finer grids moved the meta-GGAs' change of gap, Fermi level and mass by at most 1%. For Al in 54 atoms of Si, a finer k-mesh moved HSE06's by 3%, 1% and under 1%. The array's shape matters. For 147 dopants in two shapes of cell, scaled to one concentration, r²SCAN's change of gap differed by a median of 0.012 eV (28% of it), and for one in ten by over 0.04 eV, or more than its own size. Between two shapes of cell, for 120 donors and acceptors in r²SCAN, the dopant's effect on the Fermi level differed by a median of 0.006 eV (2% of its depth), and for one in ten by over 0.04 eV (9%). Its effect on the mass differed by under 4% of the mass for nine in ten. ", "HSE06, a screened hybrid": {"k_mesh": "2×2×2, shifted off Γ", "spin": "It was started with a moment, and the array's moments are all parallel. An edge's level is the two spins' mean.", "outcome": "Each dopant gives 1 free electron to the host's conduction band, or 1.4×10²¹ cm⁻³.", "moment_bohr_magnetons": {"in_the_dopant's_sphere": 0.88, "in_its_neighbours'": -0.01}, "undoped_gap_eV": 2.995, "gap_change_eV": 0.022, "conduction_edge": {"shift_eV": -0.126, "weight_kept_percent": 99, "on_the_dopant_percent": 0.5, "minority_spin_over_majority_eV": 0.008}, "valence_edge": {"shift_eV": -0.148, "weight_kept_percent": 69, "on_the_dopant_percent": 0.4, "minority_spin_over_majority_eV": 0.002}, "free_electrons": {"with_the_dopant": {"fermi_level_above_the_conduction_edge_eV": 1.334, "fermi_level_above_the_valence_edge_eV": 4.35, "absorption_edge's_rise_eV": 1.363, "optical_mass_in_electron_masses": 0.45, "unscreened_plasma_energy_eV": 2.04}, "undoped_in_a_uniform_background": {"gap_change_eV": -0.13, "fermi_level_above_the_conduction_edge_eV": 1.374, "absorption_edge's_rise_eV": 1.253, "optical_mass_in_electron_masses": 0.441, "unscreened_plasma_energy_eV": 2.06}, "undoped_with_rigid_bands": {"fermi_level_above_the_conduction_edge_eV": 1.329, "absorption_edge's_rise_eV": 1.338, "optical_mass_in_electron_masses": 0.453, "optical_mass_by_axis": {"across c": 0.424, "along c": 0.526}, "unscreened_plasma_energy_eV": 2.04, "states_at_the_fermi_level_per_eV_cm3": 2e+21}}, "band_at_the_fermi_surface": {"slope_over_the_undoped_band's": 1.01, "with_only_the_seven_nearest_put_down_to_the_array": 1.01, "with_the_array's_own_slowing": 1.0, "weight_kept_percent": 98, "on_the_dopant_percent": 0.8, "mostly_in_its_shell": "d", "on_the_replaced_atom_when_undoped_percent": 0.9}, "scattering_potential_for_electrons_eV_ang3": 19.0, "dopant's_own_levels": [{"shell": "d", "lies": "in the conduction band", "spin": "majority", "mean_eV": 3.3, "range_eV": [3.29, 3.31], "filled_percent": 100, "on_the_dopant_percent": 84}, {"shell": "d", "lies": "in the conduction band", "spin": "majority", "mean_eV": 6.23, "range_eV": [6.17, 6.35], "filled_percent": 0, "on_the_dopant_percent": 70}], "energies_looked_at_eV": [-1.2, 6.5], "notes": ["The dopant's effect on the Fermi level's depth is uncertain, as another method's note shows."]}, "r²SCAN, a meta-GGA": {"k_mesh": "3×3×3, through Γ", "spin": "It was started with a moment, and the array's moments are all parallel. An edge's level is the two spins' mean.", "outcome": "States that aren't host-like lie at the Fermi level and pin it, so each dopant gives about 1.18 free electrons to the host's conduction band, or 1.6×10²¹ cm⁻³. That is our estimate of what the band holds once it has one Fermi level with those states, whose own levels are held fixed. The run's coarse k-mesh counts 1.20. It's more sensitive still to the dopant's bonds, which are r²SCAN's in every method. ", "moment_bohr_magnetons": {"cell": 0.81, "in_the_dopant's_sphere": 0.7, "in_its_neighbours'": -0.02}, "undoped_gap_eV": 1.749, "gap_change_eV": 0.179, "conduction_edge": {"shift_eV": -0.003, "weight_kept_percent": 98, "on_the_dopant_percent": 0.5, "minority_spin_over_majority_eV": 0.008}, "valence_edge": {"shift_eV": -0.182, "weight_kept_percent": 70, "on_the_dopant_percent": 0.6, "minority_spin_over_majority_eV": 0.002}, "free_electrons": {"with_the_dopant": {"fermi_level_above_the_conduction_edge_eV": 1.395, "fermi_level_above_the_valence_edge_eV": 3.322, "absorption_edge's_rise_eV": 1.594, "optical_mass_in_electron_masses": 0.548, "unscreened_plasma_energy_eV": 2.01}, "undoped_with_rigid_bands": {"fermi_level_above_the_conduction_edge_eV": 1.448, "absorption_edge's_rise_eV": 1.471, "optical_mass_in_electron_masses": 0.51, "optical_mass_by_axis": {"across c": 0.463, "along c": 0.64}, "unscreened_plasma_energy_eV": 2.09, "states_at_the_fermi_level_per_eV_cm3": 2.3e+21}}, "conduction_band_at_the_level_that_one_electron_for_each_dopant_would_reach": {"slope_over_the_undoped_band's": 0.93, "with_only_the_seven_nearest_put_down_to_the_array": 0.93, "with_the_array's_own_slowing": 0.93, "weight_kept_percent": 85, "on_the_dopant_percent": 7.8, "mostly_in_its_shell": "d", "on_the_replaced_atom_when_undoped_percent": 0.8}, "scattering_potential_for_electrons_eV_ang3": 16.0, "dopant's_own_levels": [{"shell": "d", "lies": "in the conduction band", "spin": "majority", "mean_eV": 3.31, "range_eV": [3.29, 3.33], "filled_percent": 80, "on_the_dopant_percent": 84}, {"shell": "d", "lies": "in the conduction band", "spin": "majority", "mean_eV": 4.03, "range_eV": [3.97, 4.12], "filled_percent": 0, "on_the_dopant_percent": 73}, {"shell": "d", "lies": "in the conduction band", "spin": "minority", "mean_eV": 4.55, "range_eV": [4.39, 4.78], "filled_percent": 0, "on_the_dopant_percent": 72}, {"shell": "d", "lies": "in the conduction band", "spin": "majority", "mean_eV": 5.02, "range_eV": [4.91, 5.13], "filled_percent": 0, "on_the_dopant_percent": 63}], "energies_looked_at_eV": [-1.2, 5.4], "notes": ["The dopant's effect on the Fermi level's depth is uncertain, as another method's note shows."]}, "TASK, a meta-GGA made for band gaps": {"k_mesh": "3×3×3, through Γ", "spin": "It was started with a moment, and the array's moments are all parallel. An edge's level is the two spins' mean.", "outcome": "Each dopant gives 1 free electron to the host's conduction band, or 1.4×10²¹ cm⁻³.", "moment_bohr_magnetons": {"cell": 0.97, "in_the_dopant's_sphere": 0.93, "in_its_neighbours'": -0.12}, "undoped_gap_eV": 2.671, "gap_change_eV": 0.143, "conduction_edge": {"shift_eV": -0.033, "weight_kept_percent": 98, "on_the_dopant_percent": 0.5, "minority_spin_over_majority_eV": 0.029}, "valence_edge": {"shift_eV": -0.176, "weight_kept_percent": 74, "on_the_dopant_percent": 0.6, "minority_spin_over_majority_eV": 0.004}, "free_electrons": {"with_the_dopant": {"fermi_level_above_the_conduction_edge_eV": 1.215, "fermi_level_above_the_valence_edge_eV": 4.029, "absorption_edge's_rise_eV": 1.365, "optical_mass_in_electron_masses": 0.495, "unscreened_plasma_energy_eV": 1.95}, "undoped_in_a_uniform_background": {"gap_change_eV": -0.034, "fermi_level_above_the_conduction_edge_eV": 1.261, "absorption_edge's_rise_eV": 1.239, "optical_mass_in_electron_masses": 0.47, "unscreened_plasma_energy_eV": 2.0}, "undoped_with_rigid_bands": {"fermi_level_above_the_conduction_edge_eV": 1.249, "absorption_edge's_rise_eV": 1.26, "optical_mass_in_electron_masses": 0.474, "optical_mass_by_axis": {"across c": 0.443, "along c": 0.549}, "unscreened_plasma_energy_eV": 1.99, "states_at_the_fermi_level_per_eV_cm3": 2.1e+21}}, "band_at_the_fermi_surface": {"slope_over_the_undoped_band's": 0.96, "with_only_the_seven_nearest_put_down_to_the_array": 0.96, "with_the_array's_own_slowing": 0.95, "weight_kept_percent": 93, "on_the_dopant_percent": 4.4, "mostly_in_its_shell": "d", "on_the_replaced_atom_when_undoped_percent": 0.8}, "scattering_potential_for_electrons_eV_ang3": 21.0, "dopant's_own_levels": [{"shell": "d", "lies": "in the conduction band", "spin": "majority", "mean_eV": 3.83, "range_eV": [3.82, 3.85], "filled_percent": 95, "on_the_dopant_percent": 85}, {"shell": "d", "lies": "in the conduction band", "spin": "majority", "mean_eV": 4.63, "range_eV": [4.6, 4.73], "filled_percent": 0, "on_the_dopant_percent": 76}, {"shell": "d", "lies": "in the conduction band", "spin": "minority", "mean_eV": 5.59, "range_eV": [5.56, 5.74], "filled_percent": 0, "on_the_dopant_percent": 78}, {"shell": "d", "lies": "in the conduction band", "spin": "majority", "mean_eV": 5.71, "range_eV": [5.61, 5.86], "filled_percent": 0, "on_the_dopant_percent": 68}], "energies_looked_at_eV": [-1.1, 6.3], "notes": ["The dopant's effect on the Fermi level's depth is uncertain. Against the uniform background it's -0.05 eV by the sampled k-points, but +0.00 eV by the two cells' own k-meshes, of a depth of 1.22 eV."]}, "LAK, a meta-GGA made for gaps and bonding": {"k_mesh": "3×3×3, through Γ", "spin": "It was started with a moment, and the array's moments are all parallel. An edge's level is the two spins' mean.", "outcome": "Each dopant gives 1 free electron to the host's conduction band, or 1.4×10²¹ cm⁻³.", "moment_bohr_magnetons": {"cell": 0.88, "in_the_dopant's_sphere": 0.77, "in_its_neighbours'": -0.02}, "undoped_gap_eV": 1.981, "gap_change_eV": 0.192, "conduction_edge": {"shift_eV": 0.015, "weight_kept_percent": 98, "on_the_dopant_percent": 0.6, "minority_spin_over_majority_eV": 0.008}, "valence_edge": {"shift_eV": -0.177, "weight_kept_percent": 72, "on_the_dopant_percent": 0.6, "minority_spin_over_majority_eV": 0.002}, "free_electrons": {"undoped_in_a_uniform_background": {"gap_change_eV": 0.017, "fermi_level_above_the_conduction_edge_eV": 1.312, "absorption_edge's_rise_eV": 1.337, "optical_mass_in_electron_masses": 0.463, "unscreened_plasma_energy_eV": 2.02}, "undoped_with_rigid_bands": {"fermi_level_above_the_conduction_edge_eV": 1.309, "absorption_edge's_rise_eV": 1.317, "optical_mass_in_electron_masses": 0.464, "optical_mass_by_axis": {"across c": 0.443, "along c": 0.511}, "unscreened_plasma_energy_eV": 2.01, "states_at_the_fermi_level_per_eV_cm3": 2.1e+21}}, "scattering_potential_for_electrons_eV_ang3": 16.0, "dopant's_own_levels": [{"shell": "d", "lies": "in the conduction band", "spin": "majority", "mean_eV": 3.42, "range_eV": [3.4, 3.43], "filled_percent": 88, "on_the_dopant_percent": 85}, {"shell": "d", "lies": "in the conduction band", "spin": "majority", "mean_eV": 4.33, "range_eV": [4.26, 4.38], "filled_percent": 0, "on_the_dopant_percent": 68}, {"shell": "d", "lies": "in the conduction band", "spin": "minority", "mean_eV": 4.92, "range_eV": [4.68, 5.08], "filled_percent": 0, "on_the_dopant_percent": 76}, {"shell": "d", "lies": "in the conduction band", "spin": "majority", "mean_eV": 5.3, "range_eV": [5.16, 5.46], "filled_percent": 0, "on_the_dopant_percent": 61}], "energies_looked_at_eV": [-1.1, 5.7], "notes": ["We couldn't follow the unfolded band at the sampled k-points, where the dopant mixes strongly with it or another band crosses it, so it's given no Fermi level or mass."]}}, "run_times": ["PBEsol relaxation of a doped cell in VASP, 12 runs (28 to 63 atoms): 164 to 1,609 s each on 8 vCPUs (AMD EPYC, Intel Xeon).", "r²SCAN relaxation of a doped cell in VASP, 10 runs (28 to 63 atoms): 252 to 9,794 s each on 32 vCPUs (AMD EPYC, Intel Xeon).", "r²SCAN relaxation of a doped cell in VASP, 2 runs (28 atoms): 1,656 to 2,009 s each on 16 vCPUs (AMD EPYC).", "r²SCAN bands of the doped cell in VASP (63 atoms): 1,616 s on 32 vCPUs (Intel Xeon).", "r²SCAN bands of the undoped cell in VASP (63 atoms): 956 s on 32 vCPUs (AMD EPYC).", "r²SCAN bands of the undoped cell with carriers in a uniform background in VASP (63 atoms): 1,035 s on 32 vCPUs (AMD EPYC).", "TASK bands of the doped cell in VASP (63 atoms): 2,386 s on 32 vCPUs (AMD EPYC).", "TASK bands of the undoped cell in VASP (63 atoms): 1,059 s on 32 vCPUs (AMD EPYC).", "TASK bands of the undoped cell with carriers in a uniform background in VASP (63 atoms): 1,201 s on 32 vCPUs (AMD EPYC).", "LAK bands of the doped cell in VASP (63 atoms): 1,599 s on 32 vCPUs (AMD EPYC).", "LAK bands of the undoped cell in VASP (63 atoms): 660 s on 32 vCPUs (AMD EPYC).", "LAK bands of the undoped cell with carriers in a uniform background in VASP (63 atoms): 669 s on 32 vCPUs (AMD EPYC).", "HSE06 bands of the doped cell in VASP (63 atoms): 14,726 s on 32 vCPUs (AMD EPYC).", "HSE06 bands of the undoped cell in VASP (63 atoms): 5,249 s on 32 vCPUs (AMD EPYC).", "HSE06 bands of the undoped cell with carriers in a uniform background in VASP (63 atoms): 11,354 s on 32 vCPUs (Intel Xeon).", "r²SCAN stress of the doped cell in VASP (63 atoms): 2,309 s on 32 vCPUs (AMD EPYC).", "r²SCAN stress of the undoped cell in VASP (63 atoms): 613 s on 32 vCPUs (AMD EPYC)."]}